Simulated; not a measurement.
{"formula": "BaCo3(P2O7)2", "space_group": "P2_1/c", "property": "electric field gradients and quadrupole couplings", "method": {"name": "r²SCAN+U (U = 2.3 eV on Co)", "program": "dft", "known_error": "In our tests on 74 crystals, none a known magnet or with a U, 83 quadrupole couplings lay typically 10% from the measured ones, but small ones can be far off, and in four salts with nearly degenerate d orbitals Fe's Mössbauer splittings were mostly 1.6 to 3 times too large."}, "notes": ["The gradients are for atoms at rest. Vzz is the tensor's principal value of largest size. A coupling is the size of eQVzz/h, for the isotope's tabulated quadrupole moment Q (Stone, IAEA, INDC(NDS)-0833, 2021). A site's number counts its element's sites in the structure's order.", "The gradients are those of the magnetic state, whose order, uneven filling of the orbitals or slight distortion can give a site a gradient or an asymmetry that the structure's symmetry forbids. Where it makes a site's atoms differ, the largest is given. An NQR line leaves out the hyperfine field of that order, which would split it.", "The remaining notes are on the crystal's structure and ground state.", "In our tests on oxides, the gap in r²SCAN with a U missed measured ones by 0.5 eV on average, and was about as often too wide as too narrow.", "r²SCAN+U can choose the wrong magnetic order, or give one to a crystal that really has none."], "caution": "Some of these results are doubtful; see the notes after them.", "values": {"sites": {"Ba": {"Vzz_1e21_V_per_m2": 6.98, "asymmetry": 0.62, "isotope": "137Ba", "quadrupole_coupling_size_MHz": 39.8, "highest_NQR_line_MHz": 21.2}, "Co1": {"Vzz_1e21_V_per_m2": 8.86, "asymmetry": 0.9, "Vzz_axis": "at 52° to its shortest bond (to O)", "isotope": "59Co", "quadrupole_coupling_size_MHz": 90.0, "highest_NQR_line_MHz": 17.6}, "Co2": {"Vzz_1e21_V_per_m2": -9.54, "asymmetry": 0.39, "Vzz_axis": "at 89° to its shortest bond (to O)", "isotope": "59Co", "quadrupole_coupling_size_MHz": 96.9, "highest_NQR_line_MHz": 20.4}, "P1": {"Vzz_1e21_V_per_m2": 6.05, "asymmetry": 0.45}, "P2": {"Vzz_1e21_V_per_m2": 5.83, "asymmetry": 0.22}, "O1": {"Vzz_1e21_V_per_m2": 9.1, "asymmetry": 0.15, "isotope": "17O", "quadrupole_coupling_size_MHz": 5.63, "highest_NQR_line_MHz": 1.68}, "O2": {"Vzz_1e21_V_per_m2": 8.57, "asymmetry": 0.6, "isotope": "17O", "quadrupole_coupling_size_MHz": 5.3, "highest_NQR_line_MHz": 1.5}, "O3": {"Vzz_1e21_V_per_m2": 13.2, "asymmetry": 0.5, "isotope": "17O", "quadrupole_coupling_size_MHz": 8.17, "highest_NQR_line_MHz": 2.35}, "O4": {"Vzz_1e21_V_per_m2": 8.73, "asymmetry": 0.48, "isotope": "17O", "quadrupole_coupling_size_MHz": 5.4, "highest_NQR_line_MHz": 1.56}, "O5": {"Vzz_1e21_V_per_m2": 8.99, "asymmetry": 0.4, "isotope": "17O", "quadrupole_coupling_size_MHz": 5.56, "highest_NQR_line_MHz": 1.62}, "O6": {"Vzz_1e21_V_per_m2": 8.56, "asymmetry": 0.91, "isotope": "17O", "quadrupole_coupling_size_MHz": 5.3, "highest_NQR_line_MHz": 1.42}, "O7": {"Vzz_1e21_V_per_m2": 9.63, "asymmetry": 0.54, "isotope": "17O", "quadrupole_coupling_size_MHz": 5.96, "highest_NQR_line_MHz": 1.7}}}, "structure": {"cell": {"a": 7.598, "b": 7.847, "c": 9.68, "beta": 112.83}, "sites": [["Ba", "2a", 0, 0, 0], ["Co", "2b", 0.5, 0, 0], ["Co", "4e", 0.3158, 0.123, 0.4739], ["P", "4e", 0.1103, 0.0478, 0.6991], ["P", "4e", 0.3996, 0.703, 0.1964], ["O", "4e", 0.0897, 0.5076, 0.8105], ["O", "4e", 0.1265, 0.165, 0.5812], ["O", "4e", 0.1926, 0.6358, 0.1792], ["O", "4e", 0.2343, 0.1106, 0.8586], ["O", "4e", 0.361, 0.6268, 0.6176], ["O", "4e", 0.4784, 0.5765, 0.1149], ["O", "4e", 0.49, 0.2078, 0.134]], "relaxed_in": "r²SCAN+U (U = 2.3 eV on Co)", "starting_structure": "a measured one from the Crystallography Open Database"}, "ground_state": {"method": "r²SCAN+U", "program": "dft", "energy_above_hull_meV_per_atom": 0, "magnetic_order": "antiferromagnetic"}, "notes_on_the_results": {"notes": ["By Löwdin's projections, Co1's d orbitals hold 7.21 electrons, and dxy + dx²−y² − (dxz + dyz)/2 − dz² is +0.29, with z along the axis of Vzz; Co2's d orbitals hold 7.20 electrons, and dxy + dx²−y² − (dxz + dyz)/2 − dz² is −0.45, with z along the axis of Vzz. These counts move charge from anions to cations, so they compare only between sites with like neighbours, and to about 0.03 electron. A positive imbalance makes Vzz more positive, but uneven p orbitals, which aren't counted, often outweigh it.", "Where the asymmetry is near 1, Vzz's sign and axis say little.", "The remaining notes are on the crystal's structure and ground state.", "The electrons with a U may settle in several states, and this is the lowest that a search found in this cell."]}, "run_times": {"this_property": ["r²SCAN+U single point with electric field gradients (44 atoms, 80 k-points, spin-polarised): 2.4 min on 16 vCPUs (AMD EPYC).", "r²SCAN+U single point (44 atoms, 80 k-points, spin-polarised): 3.2 min on 16 vCPUs (AMD EPYC).", "Together these used 89 vCPU-minutes."]}}